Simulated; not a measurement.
{"formula": "Hf5Zr2N2", "space_group": "C2/m", "property": "orbital make-up of the electronic states", "method": {"name": "r²SCAN, with Löwdin's projections of the states", "program": "our DFT code", "known_error": "In our tests on 61 crystals, our DFT code and VASP agreed within 0.05 eV on a centre and 1 point on a share nine times in ten, but another choice of orbitals often changes a share by 10 to 60% of itself, and typically moves a centre by 0.1 eV, or by 0.3 for an early metal's d and 0.7 for a metal's p."}, "notes": ["Our DFT code projects the states on free atoms' orbitals, made orthogonal by Löwdin's method, and our own script averages over energy, so counts and shares are approximate.", "A shell's centre is the mean energy of the middle 80% of its filled states, over all its element's atoms, and its marks are the means around their 10% and 90% points. Its count includes its share of the bonds, so a formally empty shell has one too.", "What a shell has below the lowest energy that is counted, as in the 2s bands of N, O and F, is left out, so its count can be short.", "Energies are from the Fermi level, and states are counted down to −12 eV. A shell may have gaps between its marks, so its centre is a mean and needn't be a level. Weight in a distant band can pull a mark far out, and the centre too.", "Densities of states are of both spins, and are converged to about 5%, except beside narrow peaks and in dips. Those at the Fermi level are averaged over about 0.1 eV, so beside a steep edge they take in its tail.", "The rest of the states lies in shells that aren't named, such as most elements' outer s, or in no orbital, as between the atoms. Most metals' empty p shells aren't projected on, so their neighbours' counts and shares take in part of that weight.", "These states are calculated without spin–orbit coupling, which would split Hf 5d."], "values": {"filled_shells": {"Hf 5d": {"electrons_per_atom": 2.8, "centre_eV": -1.94, "lower_mark_eV": -5.5, "upper_mark_eV": -0.3}, "Zr 4d": {"electrons_per_atom": 3.0, "centre_eV": -1.38, "lower_mark_eV": -3.9, "upper_mark_eV": -0.3}, "N 2p": {"electrons_per_atom": 4.1, "centre_eV": -5.17, "lower_mark_eV": -6.4, "upper_mark_eV": -2.9}}, "states_at_the_fermi_level_per_eV_per_atom": 0.86, "mean_states_per_eV_per_atom_in_ranges_from_the_fermi_level": {"−1.5 to 0 eV": 0.85, "−0.3 to 0 eV": 0.87, "0 to 0.3 eV": 0.78, "0 to 1.5 eV": 0.69}, "shares_at_the_fermi_level_percent": {"Hf 5d": 57, "Zr 4d": 27, "N 2p": 3, "the rest": 13}, "states_at_the_fermi_level_per_eV_per_atom_of_its_element": {"Hf 5d": 0.89, "Zr 4d": 1.04, "N 2p": 0.099}}, "structure": {"cell": {"a": 10.265, "b": 4.438, "c": 7.252, "beta": 98.11}, "sites": [["Hf", "2a", 0, 0, 0], ["Hf", "4i", 0.1414, 0, 0.4185], ["Hf", "4i", 0.2836, 0, 0.8657], ["Zr", "4i", 0.4213, 0, 0.2953], ["N", "4i", 0.2091, 0, 0.1398]], "relaxed_in": "r²SCAN", "starting_structure": "a calculated one from the Alexandria database"}, "ground_state": {"method": "r²SCAN", "program": "our DFT code", "energy_above_hull_meV_per_atom": 99, "magnetic_order": "none"}, "notes_on_the_results": {"notes": ["Within 1.5 eV of the Fermi level the density of states, per eV and atom and averaged over about 0.1 eV, is highest (0.94) at −0.45 eV. It stays above half of that from −2.23 to +0.47 eV, which reaches beyond those 1.5 eV. Within 1.5 eV of the Fermi level it is lowest (0.47) at +0.50 eV."]}, "run_times": {"this_property": ["Our DFT code, r²SCAN single point with density of states (9 atoms, 405 k-points, 2,304-point k-mesh for the density of states): 45 s on 16 vCPUs (AMD EPYC)."]}}